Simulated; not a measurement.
{"material": "amorphous Si₂N₂O", "defect": "holes trapped by the film itself, singly and as a closed-shell pair", "method": "These results are calculated by density functional theory, in the hybrid HSE06 unless a key names another functional. The film is modelled by 6 periodic cells, with no surface, which were chosen from 32 for a low energy, a wide gap and few dangling bonds. First the learned potential PET-MAD-S 1.6 quenched 1 from the melt at about 60 K/ps, with springs to keep hot anions from pairing; learned NEP potentials quenched 5 from the melt at about 4 K/ps and a chosen density, with springs against gas molecules, and the learned PET-MAD-S 1.6 annealed those. r²SCAN then aged each by keeping whichever of over 100 local disturbances lowered it, and r²SCAN+rVV10 relaxed it to zero stress. Plain r²SCAN then relaxed its atoms once more. Each site is one cell, with the deepest trap that was found in it at each charge. A pair can lie elsewhere than a single carrier, or switch several bonds, so U needn't be one trap's. Our plane-wave PAW DFT code relaxed each charge at fixed volume and spin, first in r²SCAN (500 eV) from distorted starts and from the neighbouring charges' structures, and then in HSE06 (450 eV) from the best of those, at the k-point (¼, ¼, ¼), with Γ too for the band edges. Spin–orbit coupling and zero-point motion are left out. Charged cells have Kumagai and Oba's correction, and vertical levels that of Gake et al., both in our own code, with the film's dielectric constants from perturbation theory in r²SCAN, at Γ in one to three of its cells.", "known_error": "In our tests, mostly on vacancies, H and main-group guests in oxides and nitrides, a site's thermodynamic level in HSE06 moved by 0.05 eV in VASP at the same structures (root mean square), by 0.2 in a cell four times as large, and by 0.2 with 60% more starts, which moved a mean of six sites by 0.1. Most hardly moved, and a few by 1 eV or more. Those starts moved HSE06's vertical levels by 0.4 eV, and formation energies in both HSE06 and r²SCAN by 0.2, apart from two sites in Si₃N₄. Where we compared them, HSE06's gaps of such cells lay from about 1.5 eV under measured ones (SiO₂ and AlN) to about 1 over (Nb₂O₅), so whether a level near an edge is in a real film's gap isn't settled.", "check_against_measurements": "We found no measured level of an identified defect in an amorphous nitride. In HSE06, eleven vertical levels in amorphous oxides were 0.9 eV from measured absorption, photoemission and detrapping energies (root mean square), which misses our bar of 0.6, though an absorption also has the attraction that these leave out. The error in a change was 1.2 eV, against 2.1 for predicting none. HSE06's thermodynamic levels in two silicate glasses failed against redox potentials in melts: under 80% of pairs were in order, and changes were worse than predicting none. A melt compensates each charge and these cells don't, and the errors follow the defect's charge, by about 1 eV for each unit.", "definitions": "A level is the Fermi level at which two relaxed charges are equal in energy, whatever barrier lies between them. A vertical level keeps the atoms of its first charge, and has no attraction between electron and hole. Each method's edges are its own highest filled and lowest empty levels of the same cell with nothing added. They can be tail states, and they and the film's own traps can lie on the miscoordinated atoms that a fast quench leaves. U is the level at which a charge gains an electron less that at which it loses one. A carrier counts as spread if under about half of it lies in a sphere of 15 atoms' volume. So small a cell can't hold a shallow, hydrogen-like state. A state with no unpaired electron is spin-restricted. Each method has its own state of each charge, which is the lowest that it found, except that one with a spread carrier has to be 0.7 eV lower to count. Charges that weren't tried can be lower, as the film itself can trap further carriers. A bond is any contact within 0.45 Å of the covalent radii's sum that no third atom bridges at over 80°. An atom's spin or share is that in its Voronoi cell.", "charges_tried": ["+2", "+1", "0"], "site": "6 of 6", "the_host_cells_atoms_by_number_of_bonds_in_r2scan": {"N": {"3": 44}, "O": {"2": 20, "3": 2}, "Si": {"4": 42, "5": 2}}, "structure_before_relaxing_made_from_the_r2scan_host": {"lattice_angstrom": [[10.602, 0.083, -0.054], [0.084, 11.062, -0.032], [-0.054, -0.032, 10.816]], "positions_angstrom": {"N1": [1.18, 4.73, 6.43], "N2": [1.58, 5.72, 3.87], "N3": [7.95, 3.45, 2.6], "N4": [6.39, 2.63, 0.89], "N5": [0.71, 10.54, 4.69], "N6": [7.68, 6.04, 6.36], "N7": [5.09, 1.87, 3.32], "N8": [0.5, 0.35, 10.41], "N9": [1.75, 10.67, 7.6], "N10": [3.73, 3.99, 5.15], "N11": [10.57, 3.55, 3.62], "N12": [10.17, 7.51, 6.52], "N13": [0.47, 1.92, 6.33], "N14": [1.13, 6.64, 10.46], "N15": [5.77, 1.3, 9.47], "N16": [9.42, 2.08, 1.14], "N17": [5.32, 9.5, 9.59], "N18": [10.58, 5.58, 1.64], "N19": [3.13, 9.51, 5.32], "N20": [6.38, 7.42, 2.72], "N21": [7.07, 0.59, 7.64], "N22": [2.62, 10.17, 10.61], "N23": [6.09, 7.38, 8.45], "N24": [8.04, 8.15, 4.47], "N25": [5.72, 9.97, 3.44], "N26": [0.22, 8.9, 9.09], "N27": [7.38, 8.5, 0.16], "N28": [8.34, 10.9, 10.56], "N29": [8.08, 9.09, 7.98], "N30": [3.73, 8.57, 7.42], "N31": [8.54, 4.3, 10.58], "N32": [3.04, 10.73, 2.77], "N33": [9.77, 10.49, 6.89], "N34": [2.86, 6.34, 1.61], "N35": [1.71, 4.02, 0.22], "N36": [4.87, 0.29, 1.04], "N37": [4.46, 8.61, 1.33], "N38": [9.27, 6.07, 4.09], "N39": [8.59, 10.11, 2.65], "N40": [3.58, 7.42, 9.87], "N41": [3.68, 2.65, 10.72], "N42": [8.71, 1.93, 9.42], "N43": [9.44, 1.37, 3.97], "N44": [8.12, 6.32, 1.61], "O45": [0.46, 10.69, 2.09], "O46": [4.87, 2.58, 7.28], "O47": [5.35, 7.4, 5.78], "O48": [2.03, 2.79, 8.4], "O49": [5.41, 4.29, 3.02], "O50": [7.57, 10.56, 5.29], "O51": [3.0, 5.02, 9.05], "O52": [4.33, 0.14, 7.2], "O53": [5.16, 5.25, 7.16], "O54": [7.67, 3.92, 7.96], "O55": [6.46, 3.69, 5.6], "O56": [5.51, 6.3, 0.45], "O57": [1.63, 7.01, 8.02], "O58": [2.65, 6.65, 5.86], "O59": [9.03, 3.58, 5.77], "O60": [1.61, 8.43, 3.27], "O61": [1.81, 1.58, 1.53], "O62": [2.93, 3.52, 2.62], "O63": [3.9, 7.56, 3.81], "O64": [10.26, 3.92, 8.35], "O65": [10.0, 8.79, 0.72], "O66": [9.3, 6.73, 10.06], "Si67": [0.99, 6.46, 6.71], "Si68": [0.83, 3.27, 7.41], "Si69": [1.46, 5.56, 0.87], "Si70": [4.6, 0.22, 2.77], "Si71": [0.49, 0.11, 6.39], "Si72": [4.19, 3.35, 3.59], "Si73": [10.58, 5.25, 3.33], "Si74": [7.97, 6.9, 3.22], "Si75": [5.02, 3.87, 6.34], "Si76": [5.09, 8.48, 2.91], "Si77": [1.33, 10.3, 9.33], "Si78": [4.08, 7.1, 0.64], "Si79": [2.56, 2.9, 1.18], "Si80": [10.09, 2.6, 5.0], "Si81": [8.82, 3.58, 9.04], "Si82": [7.42, 0.81, 9.34], "Si83": [8.55, 9.61, 0.88], "Si84": [2.66, 3.58, 9.68], "Si85": [7.76, 4.31, 6.38], "Si86": [2.15, 9.88, 3.95], "Si87": [10.47, 7.86, 10.28], "Si88": [4.6, 8.18, 8.77], "Si89": [8.03, 3.11, 0.84], "Si90": [3.24, 10.12, 6.94], "Si91": [9.8, 8.94, 7.67], "Si92": [5.43, 1.14, 7.81], "Si93": [4.38, 9.95, 0.17], "Si94": [2.38, 5.04, 5.22], "Si95": [8.05, 10.49, 6.83], "Si96": [1.72, 11.09, 1.07], "Si97": [9.41, 2.57, 2.75], "Si98": [3.81, 7.97, 5.78], "Si99": [6.9, 8.67, 9.28], "Si100": [6.31, 2.99, 2.57], "Si101": [2.34, 6.48, 9.31], "Si102": [8.84, 7.02, 5.48], "Si103": [10.1, 10.91, 3.35], "Si104": [6.14, 6.57, 6.96], "Si105": [2.43, 7.05, 3.11], "Si106": [5.16, 1.74, 0.12], "Si107": [7.42, 9.69, 3.92], "Si108": [9.22, 5.72, 0.52], "Si109": [6.75, 7.16, 1.07], "Si110": [9.57, 1.02, 10.62]}}, "gap_in_hse06_ev": 4.62, "gap_in_r2scan_ev": 3.67, "levels": [{"charges": "+2/+1", "above_valence_edge_in_hse06_ev": 0.21, "below_conduction_edge_in_hse06_ev": 4.41, "above_valence_edge_in_r2scan_ev": -0.63}, {"charges": "+1/0", "above_valence_edge_in_hse06_ev": 1.03, "below_conduction_edge_in_hse06_ev": 3.59, "above_valence_edge_in_r2scan_ev": 0.46}, {"charges": "+2/0", "above_valence_edge_in_hse06_ev": 0.62, "below_conduction_edge_in_hse06_ev": 4.0, "above_valence_edge_in_r2scan_ev": -0.09}], "vertical_levels": [{"from_charge": "+2", "to_charge": "+1", "above_valence_edge_in_hse06_ev": 3.84, "below_conduction_edge_in_hse06_ev": 0.78}, {"from_charge": "+1", "to_charge": "0", "above_valence_edge_in_hse06_ev": 2.35, "below_conduction_edge_in_hse06_ev": 2.27}], "u_by_charge_in_hse06_ev": {"+1": 0.82}, "states_in_hse06": [{"charge": "+2", "unpaired_electrons": 0, "carriers": "bound", "lowest_of_the_charges_tried_at_fermi_levels": "below 0.21 eV", "correction_included_in_hse06_ev": 0.85, "new_bonds_between_anions": ["N17–N27 at 1.55 Å"], "trapped_pairs": [{"what": "two holes, in a new bond", "mainly_on": [{"atom": "N17", "bonds": "N at 1.55, Si at 1.77, Si at 1.84 Å"}, {"atom": "N27", "bonds": "N at 1.55, Si at 1.88, Si at 1.96, Si at 2.11 Å"}]}], "unpaired_electrons_tried_in_either_method": [0], "starts": {"HSE06": 2, "r²SCAN": 11}, "largest_force_ev_per_angstrom": 0.027, "relaxed_positions_of_atoms_that_moved_over_0.15_angstrom": {"N2": [1.55, 5.78, 4.01], "N3": [8.12, 3.71, 2.25], "N7": [5.27, 1.95, 3.32], "N8": [0.44, 0.37, 10.26], "N14": [0.8, 6.54, 10.39], "N15": [5.63, 1.13, 9.48], "N17": [5.54, 9.22, 10.13], "N18": [10.45, 5.4, 1.78], "N19": [3.04, 9.34, 5.5], "N23": [6.15, 7.21, 8.5], "N27": [6.85, 8.6, -0.07], "N29": [8.16, 8.96, 7.72], "N30": [3.93, 8.63, 7.64], "N32": [3.2, 10.8, 3.14], "N34": [2.57, 6.38, 1.62], "N37": [4.29, 8.57, 1.51], "N42": [8.45, 2.02, 9.61], "N44": [8.08, 6.56, 1.49], "O56": [5.3, 6.25, 0.59], "O58": [2.74, 6.57, 5.99], "O65": [9.66, 8.68, 0.6], "O66": [8.87, 7.17, 9.45], "Si69": [1.22, 5.52, 0.87], "Si70": [4.67, 0.28, 2.93], "Si76": [5.01, 8.49, 3.06], "Si78": [3.88, 7.09, 0.75], "Si82": [7.28, 0.72, 9.36], "Si83": [8.39, 9.67, 0.89], "Si87": [10.22, 7.85, 10.13], "Si88": [4.75, 8.09, 9.01], "Si89": [8.07, 2.87, 0.5], "Si91": [9.91, 8.92, 7.54], "Si93": [4.28, 9.92, 0.43], "Si96": [1.54, 11.17, 0.87], "Si98": [3.82, 7.93, 6.02], "Si99": [7.54, 8.02, 9.03], "Si100": [6.4, 3.09, 2.44], "Si101": [2.2, 6.52, 9.38], "Si108": [8.86, 5.13, 1.22], "Si109": [6.52, 7.16, 1.11]}}, {"charge": "+1", "unpaired_electrons": 1, "carriers": "bound", "lowest_of_the_charges_tried_at_fermi_levels": "above 0.21 eV and below 1.03 eV", "correction_included_in_hse06_ev": 0.24, "atoms_with_most_spin": [{"atom": "N32", "spin": 0.8, "bonds": "Si at 1.71, Si at 1.72 Å"}], "other_minima": [{"uncorrected_energy_over_this_in_hse06_ev": 0.3, "unpaired_electrons": 1}, {"uncorrected_energy_over_this_in_hse06_ev": 0.94, "unpaired_electrons": 1}, {"uncorrected_energy_over_this_in_hse06_ev": 1.13, "unpaired_electrons": 1}], "unpaired_electrons_tried_in_either_method": [1], "starts": {"HSE06": 6, "r²SCAN": 9}, "largest_force_ev_per_angstrom": 0.019, "relaxed_positions_of_atoms_that_moved_over_0.15_angstrom": {"N7": [5.23, 1.92, 3.35], "N8": [0.4, 0.39, 10.24], "N32": [3.28, 10.88, 3.3], "N42": [8.57, 1.99, 9.47], "O61": [2.0, 1.41, 1.52], "Si70": [4.79, 0.29, 2.85], "Si96": [1.5, 11.16, 0.78]}}, {"charge": "0", "unpaired_electrons": 0, "lowest_of_the_charges_tried_at_fermi_levels": "above 1.03 eV", "unpaired_electrons_tried_in_either_method": [0], "starts": {"HSE06": 2, "r²SCAN": 4}, "largest_force_ev_per_angstrom": 0.016}]}